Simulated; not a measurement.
{"formula": "Na", "space_group": "Im-3m", "property": "sound speeds, the Debye temperature, and rough estimates of the thermal conductivity", "method": {"name": "Christoffel's equation for sound, starting from the crystal as relaxed in PBEsol", "program": "dft", "run_in": "PBEsol", "by_quantity": ["Debye temperature, longitudinal speed of sound, transverse speed of sound: PBEsol, from the elastic constants"], "in_general": "The elastic constants, from strained cells in the ground state's own method, give the speeds and the Debye temperature. Cahill's model gives the conductivity of a glass, and Slack's formula a rough one for the crystal, with no scattering calculated and the anharmonicity guessed from Poisson's ratio. In our test on 51 measured crystals, with r²SCAN's elastic constants, Slack's was typically off by a factor of 2.6, either way. The ground state's own program gives the stresses. Our own scripts fit the elastic constants to them, and apply the published formulas."}, "structure": {"cell": {"a": 4.171}, "sites": [["Na", "2a", 0, 0, 0]], "relaxed_in": "PBEsol", "starting_structure": "a measured one from the Crystallography Open Database"}, "values": {"longitudinal_sound_speed_of_a_polycrystal_in_km/s": 3.35, "shear_sound_speed_of_a_polycrystal_in_km/s": 1.66, "Debye_mean_of_the_sound_speeds_in_km/s": 1.72, "highest_sound_speed_in_any_direction_in_km/s": 3.96, "lowest_sound_speed_in_any_direction_in_km/s": 0.85, "acoustic_impedance_of_a_polycrystal_in_MRayl": 3.5, "Debye_temperature_from_the_elastic_constants_in_K": 154, "least_lattice_thermal_conductivity_at_300_K_by_Cahill's_model_in_W/(m_K)": 0.33, "lattice_thermal_conductivity_at_300_K_by_Slack's_formula_in_W/(m_K)": null}, "notes_on_the_results": {"notes": ["Sound, from the elastic constants by the DFT code's PBEsol: in a polycrystal 3.35 km/s lengthwise and 1.66 in shear, from a bulk modulus of 8.0 GPa, a shear modulus of 2.9 GPa and a density of 1.05 g/cm³. Its acoustic impedance is 3.5 MRayl.", "The three waves' speeds in km/s are 2.92, 2.47 and 2.47 along a. Over all directions they range from 0.85 to 3.96.", "Debye temperature: 154 K, from a mean speed of 1.72 km/s, which is over the single crystal's directions and weights the slowest waves most.", "Cahill's model gives 0.33 W/(m K) at 300 K for the conductivity that its lattice would have as a glass, which is roughly the least that it could have.", "In PBEsol it is a metal, whose electrons carry and scatter heat, so Slack's estimate is left out."]}, "run_times": {"this_calculation": ["PBEsol relaxation in a fixed cell for the elastic constants, 2 runs (1 atom, 23×23×23 k-mesh, 1 step): 5 s each on 4 vCPUs (AMD EPYC)."]}}